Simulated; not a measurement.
{"formula": "LiGaRh4O8", "space_group": "F-43m", "property": "second-order optical susceptibility", "method": {"name": "r²SCAN perturbation theory to third order, for the electrons at low frequency with the ions held", "program": "The DFT code, with our own scripts for the figures over directions", "known_error": "In our tests on CdTe, ZnGeP₂, GaAs and ZnO, whose gaps in r²SCAN are under 1.5 eV, the largest entries were 1.2, 1.2, 1.35 and 3.2 times those measured with infrared light (ZnO's by Zu et al., arXiv:2304.14532), and a smaller entry was far rougher."}, "notes": ["The response has local fields but no excitons, and keeps r²SCAN's own gap, which is about 1.2 eV on its k-mesh, though a mesh can miss the band edges.", "d is half of χ⁽²⁾, in Voigt's notation with x, y and z along a, b and c. Symmetry, and Kleinman's at low frequency, gives the entries that aren't listed, and all change sign in the inverted crystal.", "A powder's d is Kurtz and Perry's root mean square over orientations, which ignores phase matching. The largest d is a size, without its sign.", "Miller's ratio is the powder's d over the cube of the mean linear susceptibility.", "A direction in square brackets is a lattice vector's.", "The remaining notes are on the crystal's structure and ground state.", "In our tests on compounds of Rh, Ir, Pd, Pt or Au with oxygen or a halogen, the gap in r²SCAN was typically 30 to 50% narrower than HSE06's, which may itself be too wide."], "values": {"powder_d_pm_per_V": 4.39, "largest_d_with_pump_and_harmonic_polarised_alike_pm_per_V": 6.0, "light_polarised_for_that_d": "along [111]", "d_pm_per_V": {"d14": 5.2}, "refractive_index": 2.561, "miller_ratio_pm_per_V": 0.026}, "structure": {"cell": {"a": 8.472}, "sites": [["Li", "4a", 0, 0, 0], ["Ga", "4c", 0.25, 0.25, 0.25], ["Rh", "16e", 0.6269, 0.6269, 0.6269], ["O", "16e", 0.3792, 0.3792, 0.3792], ["O", "16e", 0.8637, 0.8637, 0.8637]], "relaxed_in": "r²SCAN", "starting_structure": "a calculated one from the Materials Cloud three-dimensional crystals database, as copied in the data set Massive Atomic Diversity"}, "ground_state": {"method": "r²SCAN", "program": "dft", "energy_above_hull_meV_per_atom": 11, "magnetic_order": "none"}, "run_times": {"this_property": ["r²SCAN DFPT Raman tensors and χ⁽²⁾ with their ground state (14 atoms, 4×4×4 k-mesh, 6×6×6 k-mesh for the density and further k-points of its own for the field's response): 66 s on 16 vCPUs (AMD EPYC)."]}}